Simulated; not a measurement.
{"material": "amorphous SiO₂/largely crystalline HfO₂ with an oxide layer of Sr, at 3.6×10¹⁴ cations/cm²", "family": "thinner and thicker dipole layers between amorphous silica and largely crystalline hafnia", "design": {"dopant": "Sr", "codopant": null, "share": 50, "cations": 4}, "added_cations_1e14_per_cm2": {"Sr": 3.63}, "method": "Learned potentials made this structure. NEP89 quenched the two films, and PET-MAD relaxed them, and then, with every mass set to 25 u, melted the middle of the stack at 5000 K, held it at 3200 K for 4.5 ps, cooled it to 1400 K in 9 ps and then to 100 K, and relaxed it. r²SCAN at 500 eV (PAW, Γ point, dipole correction) then relaxed it for up to 12 steps, towards 0.12 eV/Å. Atoms tagged 0 stayed where the potentials put them, and those tagged 2 moved as one body. The undoped stacks' and crystalline oxides' values were calculated beforehand in the DFT code, with the same PAW files. A threshold shift is the vacuum step of a blank, which is the same stack with a layer of HfO₂, less this stack's. The blank's layer has as many cations as this one. What HSE06 adds to the blank is taken from a blank with eight. No cell was tested for whether bonds still join the silica to the hafnia.", "check_against_measurements": "At this dose the method failed its check. With La, Al and Y, mean shifts from the blank were 0.165 V off, where predicting no shift gives 0.166, though the three came out in the measured order. From the stack with no layer, which wasn't the check's zero, they were 0.05 V off. The measured values were interpolated or scaled from other doses, and the other elements and quantities are unchecked at this one. Measured with Sr alone, in other stacks: the most negative of five caps of unknown dose (Kirsch et al., Applied Physics Letters, 2008), whose shifts were 0.25 to 0.6 V in size (Sivasubramani et al., VLSI Symposium 2007).", "limits": "There is no silicon channel, gate metal or fixed charge, and the layer was put at the interface by hand. The potentials have no explicit long-range electrostatics. PET-MAD's energies favour large dipoles more than r²SCAN's do, so it probably exaggerates differences between layers. The slab's free faces can set its gap. The melt's height is fixed by an assumed volume for each oxide, which the added thickness mostly repeats.", "note": "This is one small glass. Its step scatters from glass to glass by 0.6 to 1.2 V, depending on the layer, so only the mean of many is a prediction. A state's shares are as the DFT code divides it among the atoms, and another division would give other shares.", "zero_of_the_shifts": "The blank only adds HfO₂ to HfO₂, which should shift nothing, yet its vacuum step lies 0.21 ± 0.05 V from that of the stack with no layer, for an unknown cause. So the zero of these shifts is unsure by about that much, and those from the blank were mostly more negative than the measured ones.", "threshold_shift_of_all_cells_V": {"mean": -0.639, "standard_error": 0.076, "cells": 128, "mean_from_the_stack_with_no_layer": -0.425}, "r2SCAN": {"vacuum_step_hafnia_less_silica_eV": -2.167, "slab_gap_eV": 3.299, "highest_filled_state_shares": {"O": 0.94, "Si": 0.05, "Hf": 0.0, "Sr": 0.01}, "lowest_empty_state_shares": {"O": 0.39, "Si": 0.0, "Hf": 0.61, "Sr": 0.0}, "threshold_shift_V": 0.324, "largest_force_left_eV_per_angstrom": 0.086, "dopants": {"Sr": {"effective_coordination_number": 5.24, "oxygen_bond_angstrom": 2.559, "share_of_its_oxygens_on_Si": 0.63, "share_of_its_oxygens_on_Hf": 0.58}}, "Si_O_Si_bridges": 42, "oxygens_on_one_Si": 12, "O_O_bonds": 0}, "structure_from_the_learned_potentials": {"cell_angstrom": [10.5, 10.5, 28.0], "elements": "O Si O Si O O O Si Si Si Si O O O O O O O Si O O O O O O O O Si Si O O O Si Si Si Si O O O O O Si O Si Si O O Si O O O Si Si Si O O Si O O O O O O O O O O Si Si O O Si O O O Hf Hf O O O O Hf Hf O O Hf O O O Hf Hf O Hf O O O O O O Hf Hf Hf O Hf Hf O O O O O O O O O Hf Hf Hf O O O O Hf Hf O O O Hf O O Hf O Hf Hf O Hf O O O O Hf O O O O Sr O O O Sr O Sr Sr", "tags": "00011100100010000111001100100010110000110000111000011111110011111011111012211122112222122111112111222211121111111112222122222211112121212212222211111111", "positions_angstrom": [[5.39, 8.342, 5.888], [2.246, 3.444, 5.972], [2.34, 6.485, 7.956], [1.928, 8.493, 11.821], [9.087, 5.294, 10.76], [5.795, 10.073, 14.492], [1.194, 2.421, 5.255], [0.856, 8.887, 6.471], [7.668, 4.639, 10.16], [4.861, 2.137, 6.587], [2.404, 6.354, 6.327], [0.125, 1.775, 7.58], [9.719, 10.363, 10.469], [1.341, 10.381, 6.033], [5.27, 7.155, 8.204], [6.27, 3.005, 6.599], [5.158, 4.375, 8.447], [3.107, 3.714, 9.99], [0.597, 0.693, 10.971], [3.706, 5.78, 11.476], [3.773, 2.955, 5.68], [7.704, 4.504, 8.483], [6.435, 1.373, 12.549], [2.686, 3.505, 12.653], [3.962, 6.274, 5.959], [1.108, 8.76, 8.068], [2.248, 7.852, 10.33], [6.443, 4.4, 7.452], [5.823, 9.786, 6.502], [7.312, 9.922, 5.913], [7.22, 0.661, 10.148], [1.628, 7.661, 5.732], [5.527, 8.742, 15.429], [6.679, 1.904, 11.033], [0.986, 2.712, 8.56], [5.941, 8.342, 9.06], [6.418, 5.698, 6.46], [5.719, 9.681, 8.131], [1.66, 10.054, 11.429], [0.758, 7.946, 12.778], [4.353, 1.982, 8.138], [0.433, 1.247, 6.076], [5.031, 0.62, 6.029], [8.786, 10.09, 6.466], [7.035, 0.287, 13.628], [5.194, 8.105, 10.51], [3.398, 8.232, 12.455], [1.553, 7.498, 8.97], [9.752, 8.802, 6.203], [9.444, 0.815, 5.614], [1.853, 4.984, 5.637], [2.728, 4.5, 11.381], [0.064, 5.228, 10.12], [4.484, 7.211, 11.75], [7.969, 9.67, 12.984], [0.373, 1.491, 12.373], [8.574, 2.725, 15.067], [5.271, 2.465, 10.482], [0.121, 3.906, 9.207], [8.699, 10.322, 8.081], [7.539, 8.628, 9.617], [6.59, 5.634, 10.682], [6.539, 7.528, 15.048], [0.215, 6.635, 9.342], [1.234, 1.65, 9.809], [2.088, 3.343, 7.571], [1.189, 5.071, 11.275], [8.332, 10.134, 9.618], [4.456, 3.158, 9.275], [7.713, 3.134, 10.844], [7.539, 3.991, 15.071], [5.295, 6.881, 6.602], [1.081, 4.38, 18.98], [7.89, 0.652, 22.741], [7.562, 9.402, 20.928], [5.194, 5.991, 18.635], [10.183, 9.441, 18.65], [1.377, 6.191, 16.97], [10.331, 0.657, 22.69], [5.034, 9.408, 20.732], [3.985, 8.18, 15.739], [7.584, 4.131, 17.294], [1.2, 4.152, 21.216], [2.639, 4.151, 22.743], [5.08, 7.656, 22.69], [9.036, 5.902, 22.317], [8.961, 4.089, 18.821], [7.89, 4.152, 22.745], [2.313, 2.402, 20.929], [9.895, 2.259, 18.565], [7.966, 7.419, 16.555], [8.049, 1.251, 14.562], [5.082, 2.442, 18.513], [9.308, 7.87, 15.265], [2.64, 0.651, 22.743], [6.25, 9.08, 16.907], [8.98, 0.494, 18.518], [0.948, 9.409, 16.953], [7.562, 2.403, 20.929], [3.785, 5.901, 22.318], [3.786, 9.4, 22.316], [6.45, 4.153, 21.218], [8.847, 2.583, 16.691], [10.288, 5.962, 18.517], [1.986, 0.779, 17.085], [2.312, 9.402, 20.928], [1.032, 7.693, 19.061], [6.156, 2.735, 16.989], [9.11, 5.661, 16.819], [9.04, 7.81, 18.29], [9.958, 3.204, 14.338], [3.425, 9.936, 17.729], [5.868, 0.662, 19.056], [6.498, 5.876, 17.066], [2.153, 4.093, 17.195], [1.199, 0.652, 21.217], [9.036, 2.402, 22.318], [10.331, 4.157, 22.687], [10.285, 2.409, 20.733], [6.302, 7.674, 19.158], [7.891, 7.652, 22.742], [1.2, 7.652, 21.215], [9.035, 9.402, 22.317], [2.64, 7.65, 22.741], [10.284, 9.411, 20.731], [10.284, 5.911, 20.731], [5.157, 9.313, 18.6], [0.823, 2.453, 17.197], [1.02, 0.643, 19.034], [2.474, 7.987, 17.23], [2.312, 5.9, 20.928], [1.335, 2.578, 13.879], [6.45, 7.652, 21.217], [1.725, 1.022, 15.068], [6.449, 0.651, 21.216], [3.939, 4.84, 17.61], [7.563, 5.901, 20.931], [10.331, 7.657, 22.687], [3.299, 2.273, 17.639], [3.785, 2.401, 22.318], [5.035, 2.408, 20.734], [5.08, 4.156, 22.689], [5.081, 0.654, 22.689], [5.034, 5.911, 20.733], [5.45, 5.349, 14.636], [1.936, 4.079, 15.223], [3.842, 7.54, 18.562], [6.175, 4.167, 19.11], [0.17, 5.913, 14.696], [5.566, 6.88, 12.856], [10.182, 9.791, 14.045], [7.654, 7.442, 11.901]]}, "structure_after_r2SCAN": {"cell_angstrom": [10.5, 10.5, 28.0], "elements": "O Si O Si O O O Si Si Si Si O O O O O O O Si O O O O O O O O Si Si O O O Si Si Si Si O O O O O Si O Si Si O O Si O O O Si Si Si O O Si O O O O O O O O O O Si Si O O Si O O O Hf Hf O O O O Hf Hf O O Hf O O O Hf Hf O Hf O O O O O O Hf Hf Hf O Hf Hf O O O O O O O O O Hf Hf Hf O O O O Hf Hf O O O Hf O O Hf O Hf Hf O Hf O O O O Hf O O O O Sr O O O Sr O Sr Sr", "tags": "00011100100010000111001100100010110000110000111000011111110011111011111012211122112222122111112111222211121111111112222122222211112121212212222211111111", "positions_angstrom": [[5.39, 8.342, 5.888], [2.246, 3.444, 5.972], [2.34, 6.485, 7.956], [1.95, 8.556, 11.773], [9.125, 5.331, 10.799], [5.96, 10.414, 14.329], [1.194, 2.421, 5.255], [0.856, 8.887, 6.471], [7.666, 4.904, 10.098], [4.861, 2.137, 6.587], [2.404, 6.354, 6.327], [0.125, 1.775, 7.58], [9.742, 10.513, 10.454], [1.341, 10.381, 6.033], [5.27, 7.155, 8.204], [6.27, 3.005, 6.599], [5.158, 4.375, 8.447], [3.048, 3.791, 9.863], [0.635, 0.795, 10.931], [3.703, 5.922, 11.204], [3.773, 2.955, 5.68], [7.704, 4.504, 8.483], [6.486, 1.624, 12.48], [3.0, 3.608, 12.498], [3.962, 6.274, 5.959], [1.108, 8.76, 8.068], [2.258, 8.003, 10.274], [6.443, 4.4, 7.452], [5.823, 9.786, 6.502], [7.312, 9.922, 5.913], [7.317, 0.971, 10.05], [1.628, 7.661, 5.732], [5.791, 9.022, 15.16], [6.643, 2.127, 10.963], [0.986, 2.712, 8.56], [5.941, 8.342, 9.06], [6.418, 5.698, 6.46], [5.719, 9.681, 8.131], [1.611, 10.137, 11.548], [0.764, 7.963, 12.671], [4.353, 1.982, 8.138], [0.433, 1.247, 6.076], [5.031, 0.62, 6.029], [8.786, 10.09, 6.466], [7.22, 0.619, 13.508], [5.105, 8.26, 10.472], [3.397, 8.268, 12.441], [1.553, 7.498, 8.97], [9.752, 8.802, 6.203], [9.444, 0.815, 5.614], [1.853, 4.984, 5.637], [2.812, 4.597, 11.251], [0.084, 5.206, 10.158], [4.486, 7.29, 11.66], [8.149, 10.002, 12.87], [0.48, 1.73, 12.254], [8.809, 3.101, 14.825], [5.161, 2.51, 10.477], [0.121, 3.906, 9.207], [8.699, 10.322, 8.081], [7.494, 8.817, 9.733], [6.752, 6.139, 10.387], [6.832, 7.873, 14.689], [0.265, 6.614, 9.397], [1.35, 1.643, 9.75], [2.088, 3.343, 7.571], [1.215, 5.029, 11.328], [8.322, 10.283, 9.625], [4.406, 3.174, 9.228], [7.485, 3.49, 10.906], [7.858, 4.426, 14.811], [5.295, 6.881, 6.602], [1.44, 4.802, 18.671], [8.275, 1.103, 22.408], [7.947, 9.853, 20.595], [5.494, 6.445, 18.311], [10.528, 9.869, 18.329], [1.645, 6.594, 16.675], [10.716, 1.108, 22.358], [5.418, 9.86, 20.399], [4.287, 8.447, 15.522], [7.919, 4.579, 17.033], [1.584, 4.603, 20.884], [3.024, 4.602, 22.41], [5.465, 8.108, 22.357], [9.42, 6.354, 21.984], [9.314, 4.533, 18.552], [8.275, 4.603, 22.413], [2.697, 2.853, 20.596], [10.252, 2.698, 18.257], [8.231, 7.83, 16.292], [8.233, 1.628, 14.388], [5.426, 2.86, 18.179], [9.555, 8.251, 15.014], [3.025, 1.102, 22.41], [6.576, 9.38, 16.608], [9.345, 0.926, 18.218], [1.284, 9.822, 16.654], [7.947, 2.855, 20.597], [4.169, 6.353, 21.985], [4.17, 9.852, 21.984], [6.834, 4.605, 20.885], [9.112, 2.986, 16.454], [10.614, 6.39, 18.2], [2.345, 1.19, 16.801], [2.697, 9.853, 20.596], [1.401, 8.137, 18.746], [6.41, 3.244, 16.623], [9.391, 6.074, 16.554], [9.394, 8.238, 17.992], [10.2, 3.533, 14.108], [3.786, 10.357, 17.388], [6.234, 1.096, 18.696], [6.794, 6.299, 16.768], [2.465, 4.521, 16.864], [1.583, 1.104, 20.885], [9.421, 2.854, 21.986], [10.716, 4.609, 22.354], [10.67, 2.86, 20.4], [6.655, 8.092, 18.828], [8.275, 8.103, 22.41], [1.584, 8.104, 20.882], [9.42, 9.853, 21.984], [3.024, 8.102, 22.408], [10.668, 9.863, 20.398], [10.668, 6.362, 20.399], [5.491, 9.738, 18.283], [1.145, 2.87, 16.867], [1.388, 1.077, 18.718], [2.764, 8.37, 16.968], [2.697, 6.352, 20.596], [1.551, 2.859, 13.657], [6.834, 8.104, 20.884], [2.037, 1.344, 14.809], [6.834, 1.103, 20.884], [4.252, 5.366, 17.169], [7.947, 6.353, 20.598], [10.716, 8.108, 22.355], [3.627, 2.737, 17.342], [4.17, 2.852, 21.986], [5.419, 2.859, 20.402], [5.465, 4.608, 22.357], [5.465, 1.105, 22.356], [5.418, 6.362, 20.4], [5.553, 5.48, 14.636], [2.198, 4.462, 14.918], [4.164, 8.002, 18.319], [6.501, 4.602, 18.78], [0.337, 6.206, 14.36], [5.542, 6.852, 12.755], [10.416, 10.091, 13.808], [7.677, 7.683, 12.054]]}, "run_times": ["melt and quench of 2 cells with the learned potential PET-MAD, 64 runs (152 atoms): 2,214 to 6,472 s each on 4 vCPUs (AMD EPYC, Intel Xeon).", "r²SCAN relaxation, 128 runs (152 atoms): 79 to 532 s each on 16 vCPUs (AMD EPYC, Intel Xeon).", "HSE06 single point, 4 runs (152 atoms): 392 to 471 s each on 16 vCPUs (AMD EPYC)."]}